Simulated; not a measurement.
{"series": "Gases splitting across Hf–O in amorphous Hf₂Si₂O₅N₂", "what_changes": "the gas", "about": "These values are gathered from the members' own records, and the series may have further members that aren't given here. A pair of members is compared in the methods that have both. The methods disagree on it if two put it in opposite orders, each by more than any stated margin, and it's otherwise too close to tell if one is within that margin. Signs are counted likewise. A percentage is null where the mean size is within the margin. Agreement between methods doesn't show that they're right.", "quantities": [{"quantity": "the lowest top over the free gas, in eV", "methods_and_checks": ["Plane-wave PAW DFT in VASP 6.6.1, at Γ, in periodic amorphous cells with no surface, which a learned potential quenched or annealed and DFT relaxed. The learned potential PET-MAD searched the bonds, and r²SCAN+rVV10 repeated a few. The other methods are single points at its structures. A molecule H–Y splits across a bond M–X, to give M–Y and X–H. It reacts, with no second one to help it, and energies have no zero-point term. A top is a path's highest saddle, and its barrier counts from the lowest minimum found before it, inside the film. A lowest value is among the few bonds that DFT repeated, and a typical one is a mean over about three near the potential's median. Energies over the free gas include the strain of making room in a cell of fixed volume, which a surface would spare, and which can outweigh the bonds' own energies in a dense film or for a large molecule. At a metal, Y usually ends among several cations, of which M is only one and needn't be the nearest, so a film's different bonds can give much the same products. In a silicate X may have no second Si, so that the reaction there cuts no bridge between two Si. These reactions missed our thin check against measurements: the lowest energies of reaction were about 1.1 eV (530%) too low, the measured ones lay between our lowest and typical ones, and one of three orders was wrong. In small molecules all four functionals put such tops about 0.2 eV (15%) under CCSD(T)'s, so their agreement doesn't bound the error. A typical value is also unsure by about 0.2 eV (11 to 27%), from the choice of bonds. In films with a metal, a harder search moved values by up to 0.4 eV (about half their size), and a large molecule's typical ones by far more."], "members": [{"member": "H₂", "note": "M and X stay bonded. The path's own end is only 0.13 eV under its top, so the way on to the products' lowest form may pass higher.", "r²SCAN+rVV10": 0.68, "r²SCAN": 0.82, "rev-vdW-DF2": 0.78, "PBE0-D3(BJ)": 0.68}, {"member": "NH₃", "note": "With the gas taken from the path's start, the film relaxes to a form 0.82 eV over its first, so energies over the bare film may be too high by as much, and the barrier off by as much.", "r²SCAN+rVV10": -0.35, "r²SCAN": 0.0, "rev-vdW-DF2": -0.17, "PBE0-D3(BJ)": -0.31}, {"member": "H₂O", "note": "M and X stay bonded.", "r²SCAN+rVV10": -1.05, "r²SCAN": -0.76, "rev-vdW-DF2": -0.84, "PBE0-D3(BJ)": -0.84}, {"member": "HF", "note": "Of the 5 bonds studied, the molecule falls apart from a start with the bond already open at 1, splits at another bond first at 1 and falls apart with no barrier once it's put there at 1. The lowest start from which it falls apart lies about 0.8 eV under the free gas, in r²SCAN+rVV10. By the potential, the molecule splits at another bond first at 13 of 24 random bonds, so it may have easier ways to react. M and X stay bonded.", "r²SCAN+rVV10": -0.79, "r²SCAN": -0.6, "rev-vdW-DF2": -0.64, "PBE0-D3(BJ)": -0.63}, {"member": "HCl", "note": "Of the 7 bonds studied, the molecule falls apart from a start with the bond already open at 1, splits at another bond first at 3 and falls apart with no barrier once it's put there at 2. The lowest start from which it falls apart lies about 0.8 eV over the free gas, in r²SCAN+rVV10. By the potential, the molecule splits at another bond first at 7 of 24 random bonds, so it may have easier ways to react. M and X stay bonded.", "r²SCAN+rVV10": 0.21, "r²SCAN": 0.58, "rev-vdW-DF2": 0.36, "PBE0-D3(BJ)": 0.21}, {"member": "HBr", "note": "Of the 7 bonds studied, the molecule splits at another bond first at 3 and falls apart with no barrier once it's put there at 3. The lowest start with no barrier lies about 1.3 eV over the free gas, in r²SCAN+rVV10. By the potential, the molecule splits at another bond first at 6 of 24 random bonds, so it may have easier ways to react. M and X stay bonded.", "r²SCAN+rVV10": 0.55, "r²SCAN": 0.99, "rev-vdW-DF2": 0.68, "PBE0-D3(BJ)": 0.48}], "agreement": {"margin": 0.1, "all methods": {"on_each_member's_sign": {"agree": 5, "disagree": 0, "too_close_to_tell": 1}, "on_each_pair's_order": {"agree": 14, "disagree": 1}}, "r²SCAN against r²SCAN+rVV10": {"on_each_member's_sign": {"agree": 5, "disagree": 0, "too_close_to_tell": 1}, "on_each_pair's_order": {"agree": 14, "disagree": 1}, "mean_difference": 0.297, "mean_absolute_difference_as_percent_of_the_mean_size": 49.0, "mean_absolute_difference_in_changes_between_members_as_percent_of_their_mean_size": 15.9}, "rev-vdW-DF2 against r²SCAN+rVV10": {"on_each_member's_sign": {"agree": 6, "disagree": 0}, "on_each_pair's_order": {"agree": 14, "disagree": 0, "too_close_to_tell": 1}, "mean_difference": 0.153, "mean_absolute_difference_as_percent_of_the_mean_size": 25.3, "mean_absolute_difference_in_changes_between_members_as_percent_of_their_mean_size": 5.3}, "PBE0-D3(BJ) against r²SCAN+rVV10": {"on_each_member's_sign": {"agree": 6, "disagree": 0}, "on_each_pair's_order": {"agree": 15, "disagree": 0}, "mean_difference": 0.0567, "mean_absolute_difference_as_percent_of_the_mean_size": 13.2, "mean_absolute_difference_in_changes_between_members_as_percent_of_their_mean_size": 14.5}}}, {"quantity": "the barrier at the bond with the lowest top, in eV", "methods_and_checks": ["Plane-wave PAW DFT in VASP 6.6.1, at Γ, in periodic amorphous cells with no surface, which a learned potential quenched or annealed and DFT relaxed. The learned potential PET-MAD searched the bonds, and r²SCAN+rVV10 repeated a few. The other methods are single points at its structures. A molecule H–Y splits across a bond M–X, to give M–Y and X–H. It reacts, with no second one to help it, and energies have no zero-point term. A top is a path's highest saddle, and its barrier counts from the lowest minimum found before it, inside the film. A lowest value is among the few bonds that DFT repeated, and a typical one is a mean over about three near the potential's median. Energies over the free gas include the strain of making room in a cell of fixed volume, which a surface would spare, and which can outweigh the bonds' own energies in a dense film or for a large molecule. At a metal, Y usually ends among several cations, of which M is only one and needn't be the nearest, so a film's different bonds can give much the same products. In a silicate X may have no second Si, so that the reaction there cuts no bridge between two Si. These reactions missed our thin check against measurements: the lowest energies of reaction were about 1.1 eV (530%) too low, the measured ones lay between our lowest and typical ones, and one of three orders was wrong. In small molecules all four functionals put such tops about 0.2 eV (15%) under CCSD(T)'s, so their agreement doesn't bound the error. A typical value is also unsure by about 0.2 eV (11 to 27%), from the choice of bonds. In films with a metal, a harder search moved values by up to 0.4 eV (about half their size), and a large molecule's typical ones by far more."], "members": [{"member": "H₂", "note": "M and X stay bonded. The path's own end is only 0.13 eV under its top, so the way on to the products' lowest form may pass higher.", "r²SCAN+rVV10": 0.91, "r²SCAN": 0.93, "rev-vdW-DF2": 0.94, "PBE0-D3(BJ)": 0.93}, {"member": "NH₃", "note": "With the gas taken from the path's start, the film relaxes to a form 0.82 eV over its first, so energies over the bare film may be too high by as much, and the barrier off by as much.", "r²SCAN+rVV10": 0.31, "r²SCAN": 0.32, "rev-vdW-DF2": 0.3, "PBE0-D3(BJ)": 0.35}, {"member": "H₂O", "note": "M and X stay bonded.", "r²SCAN+rVV10": 0.79, "r²SCAN": 0.79, "rev-vdW-DF2": 0.8, "PBE0-D3(BJ)": 0.83}, {"member": "HF", "note": "Of the 5 bonds studied, the molecule falls apart from a start with the bond already open at 1, splits at another bond first at 1 and falls apart with no barrier once it's put there at 1. By the potential, the molecule splits at another bond first at 13 of 24 random bonds, so it may have easier ways to react. M and X stay bonded.", "r²SCAN+rVV10": 0.1, "r²SCAN": 0.11, "rev-vdW-DF2": 0.15, "PBE0-D3(BJ)": 0.12}, {"member": "HCl", "note": "Of the 7 bonds studied, the molecule falls apart from a start with the bond already open at 1, splits at another bond first at 3 and falls apart with no barrier once it's put there at 2. By the potential, the molecule splits at another bond first at 7 of 24 random bonds, so it may have easier ways to react. M and X stay bonded.", "r²SCAN+rVV10": 0.08, "r²SCAN": 0.08, "rev-vdW-DF2": 0.08, "PBE0-D3(BJ)": 0.08}, {"member": "HBr", "note": "Of the 7 bonds studied, the molecule splits at another bond first at 3 and falls apart with no barrier once it's put there at 3. By the potential, the molecule splits at another bond first at 6 of 24 random bonds, so it may have easier ways to react. M and X stay bonded.", "r²SCAN+rVV10": 0.14, "r²SCAN": 0.14, "rev-vdW-DF2": 0.14, "PBE0-D3(BJ)": 0.14}], "agreement": {"margin": 0.1, "all methods": {"on_each_member's_sign": {"agree": 4, "disagree": 0, "too_close_to_tell": 2}, "on_each_pair's_order": {"agree": 11, "disagree": 0, "too_close_to_tell": 4}}, "r²SCAN against r²SCAN+rVV10": {"on_each_member's_sign": {"agree": 4, "disagree": 0, "too_close_to_tell": 2}, "on_each_pair's_order": {"agree": 12, "disagree": 0, "too_close_to_tell": 3}, "mean_difference": 0.00667, "mean_absolute_difference_as_percent_of_the_mean_size": 1.7, "mean_absolute_difference_in_changes_between_members_as_percent_of_their_mean_size": 2.2}, "rev-vdW-DF2 against r²SCAN+rVV10": {"on_each_member's_sign": {"agree": 4, "disagree": 0, "too_close_to_tell": 2}, "on_each_pair's_order": {"agree": 12, "disagree": 0, "too_close_to_tell": 3}, "mean_difference": 0.0133, "mean_absolute_difference_as_percent_of_the_mean_size": 4.3, "mean_absolute_difference_in_changes_between_members_as_percent_of_their_mean_size": 6.3}, "PBE0-D3(BJ) against r²SCAN+rVV10": {"on_each_member's_sign": {"agree": 4, "disagree": 0, "too_close_to_tell": 2}, "on_each_pair's_order": {"agree": 11, "disagree": 0, "too_close_to_tell": 4}, "mean_difference": 0.02, "mean_absolute_difference_as_percent_of_the_mean_size": 5.2, "mean_absolute_difference_in_changes_between_members_as_percent_of_their_mean_size": 5.0}}}, {"quantity": "the lowest energy of reaction, in eV", "methods_and_checks": ["Plane-wave PAW DFT in VASP 6.6.1, at Γ, in periodic amorphous cells with no surface, which a learned potential quenched or annealed and DFT relaxed. The learned potential PET-MAD searched the bonds, and r²SCAN+rVV10 repeated a few. The other methods are single points at its structures. A molecule H–Y splits across a bond M–X, to give M–Y and X–H. It reacts, with no second one to help it, and energies have no zero-point term. A top is a path's highest saddle, and its barrier counts from the lowest minimum found before it, inside the film. A lowest value is among the few bonds that DFT repeated, and a typical one is a mean over about three near the potential's median. Energies over the free gas include the strain of making room in a cell of fixed volume, which a surface would spare, and which can outweigh the bonds' own energies in a dense film or for a large molecule. At a metal, Y usually ends among several cations, of which M is only one and needn't be the nearest, so a film's different bonds can give much the same products. In a silicate X may have no second Si, so that the reaction there cuts no bridge between two Si. These reactions missed our thin check against measurements: the lowest energies of reaction were about 1.1 eV (530%) too low, the measured ones lay between our lowest and typical ones, and one of three orders was wrong. In small molecules all four functionals put such tops about 0.2 eV (15%) under CCSD(T)'s, so their agreement doesn't bound the error. A typical value is also unsure by about 0.2 eV (11 to 27%), from the choice of bonds. In films with a metal, a harder search moved values by up to 0.4 eV (about half their size), and a large molecule's typical ones by far more."], "members": [{"member": "H₂", "r²SCAN+rVV10": -0.28, "r²SCAN": -0.14, "rev-vdW-DF2": -0.21, "PBE0-D3(BJ)": -0.37}, {"member": "NH₃", "note": "M and X stay bonded.", "r²SCAN+rVV10": -1.62, "r²SCAN": -1.25, "rev-vdW-DF2": -1.41, "PBE0-D3(BJ)": -1.55}, {"member": "H₂O", "note": "M and X stay bonded.", "r²SCAN+rVV10": -2.45, "r²SCAN": -2.14, "rev-vdW-DF2": -2.25, "PBE0-D3(BJ)": -2.24}, {"member": "HF", "note": "M and X stay bonded.", "r²SCAN+rVV10": -2.71, "r²SCAN": -2.48, "rev-vdW-DF2": -2.45, "PBE0-D3(BJ)": -2.46}, {"member": "HCl", "note": "M and X stay bonded.", "r²SCAN+rVV10": -1.92, "r²SCAN": -1.51, "rev-vdW-DF2": -1.68, "PBE0-D3(BJ)": -1.89}, {"member": "HBr", "note": "M and X stay bonded.", "r²SCAN+rVV10": -1.28, "r²SCAN": -0.84, "rev-vdW-DF2": -1.11, "PBE0-D3(BJ)": -1.32}], "agreement": {"margin": 0.1, "all methods": {"on_each_member's_sign": {"agree": 6, "disagree": 0}, "on_each_pair's_order": {"agree": 15, "disagree": 0}}, "r²SCAN against r²SCAN+rVV10": {"on_each_member's_sign": {"agree": 6, "disagree": 0}, "on_each_pair's_order": {"agree": 15, "disagree": 0}, "mean_difference": 0.317, "mean_absolute_difference_as_percent_of_the_mean_size": 18.5, "mean_absolute_difference_in_changes_between_members_as_percent_of_their_mean_size": 13.2}, "rev-vdW-DF2 against r²SCAN+rVV10": {"on_each_member's_sign": {"agree": 6, "disagree": 0}, "on_each_pair's_order": {"agree": 15, "disagree": 0}, "mean_difference": 0.192, "mean_absolute_difference_as_percent_of_the_mean_size": 11.2, "mean_absolute_difference_in_changes_between_members_as_percent_of_their_mean_size": 7.3}, "PBE0-D3(BJ) against r²SCAN+rVV10": {"on_each_member's_sign": {"agree": 6, "disagree": 0}, "on_each_pair's_order": {"agree": 15, "disagree": 0}, "mean_difference": 0.0717, "mean_absolute_difference_as_percent_of_the_mean_size": 6.7, "mean_absolute_difference_in_changes_between_members_as_percent_of_their_mean_size": 15.6}}}, {"quantity": "a typical top over the free gas, in eV", "methods_and_checks": ["Plane-wave PAW DFT in VASP 6.6.1, at Γ, in periodic amorphous cells with no surface, which a learned potential quenched or annealed and DFT relaxed. The learned potential PET-MAD searched the bonds, and r²SCAN+rVV10 repeated a few. The other methods are single points at its structures. A molecule H–Y splits across a bond M–X, to give M–Y and X–H. It reacts, with no second one to help it, and energies have no zero-point term. A top is a path's highest saddle, and its barrier counts from the lowest minimum found before it, inside the film. A lowest value is among the few bonds that DFT repeated, and a typical one is a mean over about three near the potential's median. Energies over the free gas include the strain of making room in a cell of fixed volume, which a surface would spare, and which can outweigh the bonds' own energies in a dense film or for a large molecule. At a metal, Y usually ends among several cations, of which M is only one and needn't be the nearest, so a film's different bonds can give much the same products. In a silicate X may have no second Si, so that the reaction there cuts no bridge between two Si. These reactions missed our thin check against measurements: the lowest energies of reaction were about 1.1 eV (530%) too low, the measured ones lay between our lowest and typical ones, and one of three orders was wrong. In small molecules all four functionals put such tops about 0.2 eV (15%) under CCSD(T)'s, so their agreement doesn't bound the error. A typical value is also unsure by about 0.2 eV (11 to 27%), from the choice of bonds. In films with a metal, a harder search moved values by up to 0.4 eV (about half their size), and a large molecule's typical ones by far more."], "members": [{"member": "H₂", "note": "It's over 3 bonds. M and X stay bonded at 3 of them. A doubt at one of them: The path's own end is only 0.19 eV under its top, so the way on to the products' lowest form may pass higher.", "r²SCAN+rVV10": 2.03, "r²SCAN": 2.16, "rev-vdW-DF2": 2.06, "PBE0-D3(BJ)": 1.94}, {"member": "NH₃", "note": "It's over 3 bonds. M and X stay bonded at 3 of them.", "r²SCAN+rVV10": 1.73, "r²SCAN": 2.06, "rev-vdW-DF2": 1.9, "PBE0-D3(BJ)": 1.71}, {"member": "H₂O", "note": "It's over 3 bonds. The potential found a path of this reaction's own at only 14 of 24 random bonds. M and X stay bonded at 2 of them. A doubt at one of them: The path's stretches weren't all joined by saddles' own descents, so it may have a further hump. The path's own end is only 0.04 eV under its top, so the way on to the products' lowest form may pass higher.", "r²SCAN+rVV10": 0.99, "r²SCAN": 1.25, "rev-vdW-DF2": 1.18, "PBE0-D3(BJ)": 1.09}, {"member": "HF", "note": "Of the 2 typical bonds studied, the molecule falls apart from a start with the bond already open at 1."}, {"member": "HCl", "note": "Of the 3 typical bonds studied, the molecule falls apart from a start with the bond already open at 1, splits at another bond first at 1 and falls apart with no barrier once it's put there at 1."}, {"member": "HBr", "note": "Of the 3 typical bonds studied, the molecule splits at another bond first at 1 and falls apart with no barrier once it's put there at 2."}], "agreement": {"margin": 0.1, "all methods": {"on_each_member's_sign": {"agree": 3, "disagree": 0}, "on_each_pair's_order": {"agree": 2, "disagree": 0, "too_close_to_tell": 1}}, "r²SCAN against r²SCAN+rVV10": {"on_each_member's_sign": {"agree": 3, "disagree": 0}, "on_each_pair's_order": {"agree": 2, "disagree": 0, "too_close_to_tell": 1}, "mean_difference": 0.24, "mean_absolute_difference_as_percent_of_the_mean_size": 15.2, "mean_absolute_difference_in_changes_between_members_as_percent_of_their_mean_size": 19.2}, "rev-vdW-DF2 against r²SCAN+rVV10": {"on_each_member's_sign": {"agree": 3, "disagree": 0}, "on_each_pair's_order": {"agree": 3, "disagree": 0}, "mean_difference": 0.13, "mean_absolute_difference_as_percent_of_the_mean_size": 8.2, "mean_absolute_difference_in_changes_between_members_as_percent_of_their_mean_size": 15.4}, "PBE0-D3(BJ) against r²SCAN+rVV10": {"on_each_member's_sign": {"agree": 3, "disagree": 0}, "on_each_pair's_order": {"agree": 3, "disagree": 0}, "mean_difference": -0.00333, "mean_absolute_difference_as_percent_of_the_mean_size": 4.4, "mean_absolute_difference_in_changes_between_members_as_percent_of_their_mean_size": 18.3}}}, {"quantity": "a typical energy of reaction, in eV", "methods_and_checks": ["Plane-wave PAW DFT in VASP 6.6.1, at Γ, in periodic amorphous cells with no surface, which a learned potential quenched or annealed and DFT relaxed. The learned potential PET-MAD searched the bonds, and r²SCAN+rVV10 repeated a few. The other methods are single points at its structures. A molecule H–Y splits across a bond M–X, to give M–Y and X–H. It reacts, with no second one to help it, and energies have no zero-point term. A top is a path's highest saddle, and its barrier counts from the lowest minimum found before it, inside the film. A lowest value is among the few bonds that DFT repeated, and a typical one is a mean over about three near the potential's median. Energies over the free gas include the strain of making room in a cell of fixed volume, which a surface would spare, and which can outweigh the bonds' own energies in a dense film or for a large molecule. At a metal, Y usually ends among several cations, of which M is only one and needn't be the nearest, so a film's different bonds can give much the same products. In a silicate X may have no second Si, so that the reaction there cuts no bridge between two Si. These reactions missed our thin check against measurements: the lowest energies of reaction were about 1.1 eV (530%) too low, the measured ones lay between our lowest and typical ones, and one of three orders was wrong. In small molecules all four functionals put such tops about 0.2 eV (15%) under CCSD(T)'s, so their agreement doesn't bound the error. A typical value is also unsure by about 0.2 eV (11 to 27%), from the choice of bonds. In films with a metal, a harder search moved values by up to 0.4 eV (about half their size), and a large molecule's typical ones by far more."], "members": [{"member": "H₂", "note": "It's over 3 bonds. M and X stay bonded at 3 of them.", "r²SCAN+rVV10": 1.41, "r²SCAN": 1.54, "rev-vdW-DF2": 1.47, "PBE0-D3(BJ)": 1.27}, {"member": "NH₃", "note": "It's over 3 bonds. M and X stay bonded at 3 of them.", "r²SCAN+rVV10": 1.1, "r²SCAN": 1.44, "rev-vdW-DF2": 1.27, "PBE0-D3(BJ)": 1.07}, {"member": "H₂O", "note": "It's over 3 bonds. The potential found a path of this reaction's own at only 14 of 24 random bonds. M and X stay bonded at 2 of them.", "r²SCAN+rVV10": 0.35, "r²SCAN": 0.61, "rev-vdW-DF2": 0.56, "PBE0-D3(BJ)": 0.43}, {"member": "HF", "note": "It's over 2 bonds. The potential found a path of this reaction's own at only 6 of 24 random bonds. M and X stay bonded at 1 of them.", "r²SCAN": 0.0, "rev-vdW-DF2": 0.06, "PBE0-D3(BJ)": -0.02}, {"member": "HCl", "note": "It's over 3 bonds. The potential found a path of this reaction's own at only 8 of 24 random bonds. M and X stay bonded at 1 of them. A doubt at one of them: With the gas taken from the path's start, the film relaxes to a form 0.48 eV over its first, so energies over the bare film may be too high by as much.", "r²SCAN+rVV10": 0.09, "r²SCAN": 0.48, "rev-vdW-DF2": 0.29, "PBE0-D3(BJ)": -0.03}, {"member": "HBr", "note": "It's over 3 bonds. The potential found a path of this reaction's own at only 7 of 24 random bonds. M and X stay bonded at 3 of them.", "r²SCAN+rVV10": 1.56, "r²SCAN": 2.01, "rev-vdW-DF2": 1.63, "PBE0-D3(BJ)": 1.31}]}]}